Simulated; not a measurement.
{"formula": "Nb4Ru5In", "space_group": "P4/mmm", "property": "Bader charges", "method": {"name": "r²SCAN, with Bader's analysis of the density", "program": "our DFT code", "known_error": "In our tests on over 100 crystals, our DFT code's and VASP's mean charges of an element differed by 0.01 e in the median, and by about 0.3 e at most, in perchlorates, where our DFT code's match a calculation with all the electrons."}, "notes": ["Sites are numbered by element in the order of the structure's list, and are given only where an element's atoms differ by 0.05 e or more.", "A Bader charge is not an oxidation state: in a salt it's usually smaller, and in an alloy it also counts how the atoms share the space.", "Our own script averages the atoms' charges, and gives any maximum of the density on a bond between two like atoms of a non-metal or metalloid to those atoms.", "Electrons between the atoms, as in an electride, count as an atom's unless the density has a maximum there."], "caution": "The crystal's structure or ground state is in some doubt; see the notes after the results.", "values": {"mean_charges_e": {"Nb": 1.19, "Ru": -1.04, "In": 0.44}, "charges_of_unlike_sites_e": {"Nb1": 1.15, "Nb2": 1.24, "Ru1": -1.13, "Ru2": -1.11, "Ru3": -0.93}, "mean_basin_volumes_Å3": {"Nb": 13.1, "Ru": 18.3, "In": 15.9}}, "structure": {"cell": {"a": 3.193, "c": 15.657}, "sites": [["Nb", "2g", 0, 0, 0.0991], ["Nb", "2g", 0, 0, 0.2985], ["Ru", "1c", 0.5, 0.5, 0], ["Ru", "2h", 0.5, 0.5, 0.1972], ["Ru", "2h", 0.5, 0.5, 0.3905], ["In", "1b", 0, 0, 0.5]], "relaxed_in": "r²SCAN", "starting_structure": "a calculated one from the Alexandria database"}, "ground_state": {"method": "r²SCAN", "program": "our DFT code", "energy_above_hull_meV_per_atom": 67, "magnetic_order": "ferromagnetic", "kind_of_order_is_decided_in_this_method": false}, "notes_on_the_results": {"notes": ["The remaining notes are on the crystal's structure and ground state.", "The magnetic order is undecided, since the lowest states are too close to rank with confidence. DFT often gives a metal weak moments that the real one lacks, so this one's may not be real.", "The ground state leaves out spin–orbit coupling, which is strong on Ru, and can change or remove the moments, and with them the order and any gap."]}, "run_times": {"this_property": ["Our DFT code, r²SCAN single point with Bader charges (10 atoms, 576 k-points, spin-polarised): 23 s on 16 vCPUs (AMD EPYC)."]}}